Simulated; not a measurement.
{"molecule": "GeHMeCl", "what": "The cross section and rate for the ionisation of chlorohydrido(methyl)germanium by electrons, with its polarisability, in the gas", "formula": "CH4ClGe", "ligands": {"Me": "methyl"}, "about": "Each species is calculated as one molecule in vacuum, in its lowest form found. Molecules are chosen to fill series, and some have never been made.", "series": ["The ions of MHMeCl, in the gas", "The ions of GeHₙMeCl, in the gas", "The ions of GeHMeₙCl, in the gas", "The ions of GeHMeClₙ, in the gas"], "method": {"structure": "The lowest form found of the neutral, a doublet, from starts that the learned potential OrbMol-v2 proposed. It was relaxed in ωB97X-D3(BJ), in PySCF.", "cross_section": "The binary-encounter-Bethe (BEB) model of Kim and Rudd (Phys. Rev. A 50, 3954), a formula with no fitted constant, on the binding and kinetic energies of Hartree–Fock orbitals from PySCF 2.15.1. Those are in def2-TZVP. The level with the largest share (95%) of the orbital that ωB97X-D3(BJ)'s ion lacks is moved to ωB97M-V's vertical ionisation energy, as is any that lies above that, and the others keep Hartree–Fock's energies, which are often too deep. The rates depend strongly on those levels, so they're rougher than the peak. It's the total over all the ions that a collision gives, but leaves out excitation followed by autoionisation. Orbitals of like energies are listed together. Atoms beyond Ne have that basis uncontracted, and SBKJC core potentials, after Huo and Kim (Chem. Phys. Lett. 319, 576). Ionisation from those cores is left out.", "on_G₀W₀'s_levels": "The same sum, on ωB97X-D3(BJ)'s orbitals in that basis, with their binding energies from PySCF's G₀W₀ (density-fitted, by analytic continuation), and with no level moved. Each estimates a band of the photoelectron spectrum, without spin–orbit coupling, though beyond about 20 eV a real band often breaks up into satellites. Levels that DFT puts deeper than 40 eV only keep DFT's energies, and are marked so. A level's make-up is Löwdin's, in the free atoms' orbitals. Each spin has levels of its own, which only roughly stand for the ion's multiplets.", "dipole_and_polarisability": "ωB97M-V without its VV10 term, in PySCF, with all electrons in x2c-TZVPPall and diffuse functions. The polarisability is the electronic part alone, from the dipole in small static fields."}, "checks_against_measurements": ["On 13 measured peak cross sections of main-group molecules (etchants, CO2 and halides of Si, Ga, Ge and Sn), BEB on Hartree–Fock's levels is off by a mean of 1.54 Å² (20.6%), and it misses the limits that were set beforehand (20% in values, 50% in their differences, and 85% of those with the right sign). Its mean signed error is -9.8%, and its largest is 3.71 Å². Its differences between related molecules are 38% off, and 10 of the 11 that are clearly not zero have the right sign. On those 13, BEB on G₀W₀'s levels is off by 22.7%, and misses the limits too. On 7 more (alcohols, oxides of nitrogen and C2H2), which are too few to judge, the two are off by 12.5% and 20.6%, or 16.1% and 19.5% with a rough value for SiMe4.", "The rates, and the cross sections away from the peak, aren't checked.", "On 240 measured photoelectron bands up to 20 eV, of 50 small closed-shell molecules with no metal (matched in order), G₀W₀ is off by a mean of 0.24 eV (1.6%) and at most 1.0 eV, which passes the limit of 3% that was set beforehand. On 58 measured first bands of closed shells, many with heavy atoms, G₀W₀ is off by a mean of 0.15 eV (1.3%) and at most 0.5 eV, which passes the limit of 3% that was set beforehand. Radicals' aren't checked.", "On 16 measured polarisabilities (of hydrides, halides, three metallocenes and OsO4), ωB97M-V is off by a mean of 0.31 Å³ (3.6%), which passes the limit of 6% that was set beforehand, as do its trends. It had no case like this one, so this counts as unchecked."], "vertical_ionisation_energy_eV": {"ωB97M-V": 8.41, "PBE0-D3(BJ)": 8.43, "r²SCAN-D4": 8.48, "B2GP-PLYP-D3(BJ)": 8.41, "CCSD(T)": 8.44}, "Hartree–Fock_orbitals_[binding_eV,kinetic_eV,electrons]": [[9.2, 17.4, 1, "moved to the ionisation energy"], [11.5, 23.4, 1], [11.8, 23.8, 1], [12.3, 22.1, 1], [12.7, 21.8, 1], [12.9, 22.4, 1], [13.2, 19.4, 1], [13.3, 22.4, 1], [13.7, 19.6, 1], [15.8, 24.9, 4], [18.1, 14.5, 1], [19.3, 13.9, 1], [26.1, 31.4, 2], [29.2, 13.9, 2], [305.8, 435.9, 2]], "BEB_cross_section_Å²": {"10 eV": 0.227, "12 eV": 0.538, "15 eV": 1.7, "20 eV": 4.11, "30 eV": 7.33, "50 eV": 9.67, "70 eV": 9.95, "100 eV": 9.41, "200 eV": 7.14, "500 eV": 4.04, "1000 eV": 2.41}, "its_peak": {"eV": 66, "Å²": 9.96}, "BEB_rate_coefficient_for_Maxwellian_electrons_m³_per_s": {"kT = 2 eV": {"value": 3.5e-16, "with_the_methods'_highest_and_lowest_ionisation_energies": [3.4e-16, 3.5e-16]}, "kT = 3 eV": {"value": 2.5e-15, "with_the_methods'_highest_and_lowest_ionisation_energies": [2.4e-15, 2.5e-15]}, "kT = 5 eV": {"value": 1.5e-14, "with_the_methods'_highest_and_lowest_ionisation_energies": [1.5e-14, 1.5e-14]}, "kT = 10 eV": {"value": 7.4e-14, "with_the_methods'_highest_and_lowest_ionisation_energies": [7.4e-14, 7.5e-14]}}, "on_G₀W₀'s_levels": {"G₀W₀_levels_[binding_eV,kinetic_eV,electrons,make-up]": [[8.6, 17.9, 1, "55% Ge 4p"], [11.1, 24.1, 2, "64% Cl 3p"], [11.7, 22.1, 1, "92% Cl 3p"], [12.0, 21.9, 1, "86% Cl 3p"], [12.4, 22.7, 1, "50% Cl 3p, 27% C 2p"], [12.6, 22.7, 1, "41% Cl 3p, 31% C 2p"], [12.7, 19.9, 1, "46% Cl 3p, 25% H 1s"], [13.0, 20.2, 1, "46% Cl 3p, 26% H 1s"], [14.9, 25.1, 4, "56% C 2p, 34% H 1s"], [17.0, 14.8, 1, "39% Ge 4s, 20% H 1s"], [17.7, 14.6, 1, "43% Ge 4s, 20% H 1s"], [23.1, 31.8, 2, "49% C 2s, 35% H 1s"], [24.8, 13.9, 2, "82% Cl 3s"], [279.8, 435.5, 2, "99% C 1s", "DFT's"]], "BEB_cross_section_Å²": {"10 eV": 0.177, "12 eV": 0.554, "15 eV": 1.98, "20 eV": 4.7, "30 eV": 8.22, "50 eV": 10.6, "70 eV": 10.8, "100 eV": 10.2, "200 eV": 7.68, "500 eV": 4.32, "1000 eV": 2.57}, "its_peak": {"eV": 64, "Å²": 10.9}, "BEB_rate_coefficient_for_Maxwellian_electrons_m³_per_s": {"kT = 2 eV": 3.6e-16, "kT = 3 eV": 2.7e-15, "kT = 5 eV": 1.7e-14, "kT = 10 eV": 8.3e-14}, "agreement": "Its first level, at 8.65 eV, is 3% above ωB97M-V's vertical ionisation energy. Its peak is 9% above that on Hartree–Fock's levels, and its rate at kT = 3 eV is 11% above theirs."}, "in_ωB97M-V": {"dipole_moment_D": 2.46, "mean_polarisability_Å³": 9.2}, "atoms_in_ωB97X-D3(BJ)_Å": "Ge 0.000 0.000 0.000; H 1.058 0.677 -0.906; C -0.012 0.724 1.814; H 0.990 0.614 2.236; H -0.722 0.174 2.430; H -0.286 1.780 1.797; Cl 0.609 -2.070 0.173", "run_times": ["ωB97X-D3(BJ) relaxations of a neutral species, with its vibrations, and its single points in four functionals and with spin–orbit coupling, and its ions at that structure, its Hartree–Fock orbitals and its dipole in small fields, in PySCF (7 atoms): 390 s on 4 vCPUs (Intel Xeon).", "ωB97X-D3(BJ) single points of a neutral and its cation, with the neutral's Hartree–Fock orbitals and G0W0 levels, in PySCF (7 atoms): 66 s on 4 vCPUs (Intel Xeon)."]}